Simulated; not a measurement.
{"formula": "TmIn3", "space_group": "Pm-3m", "property": "relaxed structure and ground state", "method": {"name": "RPBE", "program": "our DFT code", "in_general": "The crystal is relaxed with density functional theory in our DFT code, a plane-wave PAW code, using RPBE, a GGA functional, with spin. DFT starts from a learned potential's guess (PET-MAD or PET-OMat) where that lies near the starting structure, and from the starting structure too where the guess goes far. A few collinear magnetic orders are tried wherever a moment survives, and the relaxation keeps the starting symmetry unless such an order lowers it. All this is at 0 K, for perfectly ordered crystals, without zero-point energy, spin–orbit coupling, a Hubbard U or long-range dispersion forces.", "caveats": ["Holding 4f in the core can leave false steps in formation energy against La and Lu, which keep it in the valence. We haven't measured them in RPBE. A frozen 4f shell overstates the lanthanides' contraction. In our r²SCAN tests against measured cells, insulators' volumes were typically 2% too large with Pr or Nd and 1 to 2% too small with Dy to Tm, against 0.5% too large with Y, La or Lu.", "Our PAW files hold the 4f electrons of Tm in the core, as those of a trivalent ion, so its 4f moments and levels are left out unless a method treats that shell by name."]}, "notes": ["Tm is calculated as trivalent, with its 4f electrons held in the core, so their moment and levels are left out. Its PAW file is pslibrary's, regenerated by Quantum ESPRESSO 7.5's atomic code with an added f projector that was set by agreement with VASP.", "Holding 4f in the core can leave false steps in formation energy against La and Lu, which keep it in the valence. We haven't measured them in RPBE. A frozen 4f shell overstates the lanthanides' contraction. In our r²SCAN tests against measured cells, insulators' volumes were typically 2% too large with Pr or Nd and 1 to 2% too small with Dy to Tm, against 0.5% too large with Y, La or Lu."], "values": {"volume_Å3_per_atom": 25.69, "density_g_per_cm3": 8.3, "formation_energy_eV_per_atom": -0.328, "band_gap_eV": 0.0, "magnetic_order_without_4f_moments": "none"}, "structure": {"cell": {"a": 4.684}, "sites": [["Tm", "1a", 0, 0, 0], ["In", "3c", 0, 0.5, 0.5]], "relaxed_in": "RPBE", "starting_structure": "a measured one from the Crystallography Open Database", "before_relaxation": {"space_group": "Pm-3m", "cell": {"a": 4.549}, "sites": [["Tm", "1a", 0, 0, 0], ["In", "3c", 0, 0.5, 0.5]]}}, "measured": ["Measured at an unlisted temperature: a = 4.549 Å (Yatsenko et al., Journal of the Less-Common Metals 90, 95, 1983; COD 1539395). The relaxed volume is 9.2% larger."], "notes_on_the_results": {"notes": ["Relaxed TmIn₃: space group Pm-3m, 4 atoms in the primitive cell, 25.69 Å³ per atom, 8.30 g/cm³", "Neighbours: Tm has 12 In at 3.31 Å [cuboctahedron]. In has 4 Tm at 3.31 Å and 8 In at 3.31 Å [cuboctahedron].", "Formation energy: −0.328 eV per atom, from hcp Tm (space group P6_3/mmc) and tetragonal In (space group I4/mmm).", "Magnetism: no moments. No lower state came from starting with parallel or opposed spins. Tm's 4f moment is left out, since its 4f electrons are held in the core.", "Band gap (RPBE): none, so it is a metal. The density of states at the Fermi level, averaged over about 0.1 eV, is 0.59 per eV per atom."]}, "run_times": {"this_calculation": ["Our DFT code, RPBE single point, 8 runs: from 2 s (4 atoms, 500 k-points, light settings) to 14 s (8 atoms, 250 k-points, spin-polarised, light settings) on 4 vCPUs (Intel Xeon), summing to 50 s.", "Our DFT code, RPBE relaxation, 2 runs (4 atoms): 13 s (500 k-points, 7 steps) and 20 s (2,048 k-points, 4 steps) on 4 vCPUs (Intel Xeon).", "Our DFT code, RPBE single point with band energies (4 atoms, 500 k-points, bands at 85 k-points): 4 s on 4 vCPUs (Intel Xeon).", "Together these used 5.8 vCPU-minutes."]}}